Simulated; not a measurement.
{"formula": "CuPdRhS4", "space_group": "Imma", "property": "electric field gradients and quadrupole couplings", "method": {"name": "r²SCAN", "program": "dft", "known_error": "In our tests on 74 crystals, 83 quadrupole couplings of various elements lay typically 10% from the measured ones, and within 25% four times in five, though small ones can be far off."}, "notes": ["The gradients are for atoms at rest. Vzz is the tensor's principal value of largest size. A coupling is the size of eQVzz/h, for the isotope's tabulated quadrupole moment Q (Stone, IAEA, INDC(NDS)-0833, 2021). A site's number counts its element's sites in the structure's order.", "The remaining notes are on the crystal's structure and ground state.", "r²SCAN puts Cu's and Ag's filled d levels too high, so such a compound's gap is typically 0.6 to 1.1 eV too narrow, and can close."], "structure": {"cell": {"a": 6.974, "b": 7.003, "c": 9.859}, "sites": [["Cu", "4e", 0, 0.25, 0.6275], ["Pd", "4a", 0, 0, 0], ["Rh", "4c", 0.25, 0.25, 0.25], ["S", "8h", 0, 0.0212, 0.2428], ["S", "8i", 0.2347, 0.25, 0.01]], "relaxed_in": "r²SCAN", "starting_structure": "a calculated one from the Alexandria database"}, "values": {"sites": {"Cu": {"Vzz_1e21_V_per_m2": -0.58, "asymmetry": 0.3, "Vzz_axis": "along a", "isotope": "63Cu", "quadrupole_coupling_size_MHz": 3.09, "highest_NQR_line_MHz": 1.57}, "Pd": {"Vzz_1e21_V_per_m2": null}, "Rh": {"Vzz_1e21_V_per_m2": -4.36, "asymmetry": 0.31}, "S1": {"Vzz_1e21_V_per_m2": 4.23, "asymmetry": 0.0, "isotope": "33S", "quadrupole_coupling_size_MHz": 7.11, "highest_NQR_line_MHz": 3.55}, "S2": {"Vzz_1e21_V_per_m2": -3.86, "asymmetry": 0.15, "isotope": "33S", "quadrupole_coupling_size_MHz": 6.48, "highest_NQR_line_MHz": 3.25}}}, "ground_state": {"method": "r²SCAN", "program": "dft", "energy_above_hull_meV_per_atom": 0, "magnetic_order": "none"}, "notes_on_the_results": {"notes": ["In 10²¹ V/m², Vzz comes out as −4.33 (asymmetry 0.00) at Pd. That isn't given as a value, since it's what is left of large parts that cancel, on which our codes have disagreed.", "By Löwdin's projections, Cu's d orbitals hold 9.69 electrons, and dxy + dx²−y² − (dxz + dyz)/2 − dz² is −0.03, with z along the axis of Vzz. These counts move charge from anions to cations, so they compare only between sites with like neighbours, and to about 0.03 electron. A positive imbalance makes Vzz more positive, but uneven p orbitals, which aren't counted, often outweigh it."]}, "run_times": {"this_property": ["r²SCAN single point with electric field gradients (14 atoms, 7×7×7 k-mesh): 10 s on 16 vCPUs (AMD EPYC).", "r²SCAN single point (14 atoms, 7×7×7 k-mesh): 13 s on 16 vCPUs (AMD EPYC).", "Together these used 6.1 vCPU-minutes."]}}